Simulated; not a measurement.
{"formula": "Ta2TeO8", "space_group": "C2/m", "property": "refractive index and optical absorption", "method": {"name": "r²SCAN by independent particles, moved to HSE06's gap, without excitons, local fields, phonons or spin–orbit coupling", "program": "dft", "known_error": "In our tests on 54 crystals with direct gaps over 1.2 eV, it missed the refractive index measured below the gap by 3% on average, while Abbe numbers were about a quarter too high, and absorption near the edge was often only half the measured."}, "notes": ["If p, d or f levels of Te form a band edge, spin–orbit coupling mixes them, which can brighten a weak or forbidden transition, though not one that parity forbids, and can shrink the spread between polarisations.", "The onsets share the error of HSE06's gap. In our tests on 35 oxides of early transition metals to which it gave over 4 eV, HSE06's gap was always wider than the measured one, mostly an edge of absorption, by 1.0 eV on average.", "Coordinates of k are in the reciprocal axes of the conventional cell.", "The remaining notes are on the crystal's structure and ground state.", "In a wide-gap oxide of Ti, V, Nb, Ta, Mo or W, the gap in r²SCAN is typically 0 to 15% below the measured edge of absorption, by our tests."], "structure": {"cell": {"a": 9.013, "b": 5.948, "c": 6.059, "beta": 98.52}, "sites": [["Ta", "4i", 0.3807, 0, 0.2969], ["Te", "2a", 0, 0, 0], ["O", "4i", 0.1634, 0, 0.2338], ["O", "4i", 0.3911, 0, 0.6044], ["O", "8j", 0.0985, 0.2249, 0.8501]], "relaxed_in": "r²SCAN", "starting_structure": "a calculated one from the Alexandria database"}, "values": {"refractive_index_at_long_wavelengths": 1.9, "electronic_permittivity": 3.6, "refractive_index_at_589_nm": 1.93, "refractive_index_at_589_nm_by_polarisation": {"at 37° from a": 1.89, "along b": 1.9, "at 46° from c": 2.01}, "birefringence_at_long_wavelengths": 0.107, "birefringence_at_589_nm": 0.117, "abbe_number": 36, "onset_of_direct_absorption_at_1_per_μm_eV": 4.88, "onset_above_band_gap_eV": 0.46, "onset_of_direct_absorption_at_10_per_μm_eV": 5.46, "direct_absorption_at_589_nm_per_μm": 0, "efficiency_of_an_ideal_solar_cell_0.5_μm_thick_by_direct_absorption_percent": 0.0}, "ground_state": {"method": "r²SCAN", "program": "dft", "energy_above_hull_meV_per_atom": 89, "magnetic_order": "none"}, "notes_on_the_results": {"notes": ["Every transition is moved up by 1.08 eV, which makes the least direct gap 4.50 eV, as in HSE06. The band gap in HSE06 is 4.42 eV, and without phonons nothing is absorbed between the two.", "The transition across r²SCAN's least direct gap, at the zone-boundary point k = (1, 0, 0), is forbidden or nearly so: its Kane energy 2|p|²/m is under 0.01 eV. The first transition at that point whose mean Kane energy is 1 eV or more lies 1.30 eV higher.", "Direct absorption that is under 1 per μm, but can still matter in a thick piece, begins at the least direct gap of 4.50 eV.", "Some polarisation reaches 1 per μm at 4.85 eV, and at 5.29 eV all of them do, a spread of 0.44 eV. The first polarisation lies at 36° from c and the last at 24° from a, 87° apart.", "Up to 12 eV, the mean ε₂, smoothed by 0.1 eV, has peaks of 4.4 at 7.2 eV, 4.6 at 8.6 eV and 5.1 at 11.6 eV."]}, "run_times": {"this_property": ["HSE06 single point with band energies (11 atoms, 36 k-points, bands at 5 k-points): 12 s on 16 vCPUs (AMD EPYC).", "r²SCAN single point with independent-particle optics (11 atoms, 96 k-points, 48-point k-mesh for the optics, 90 bands, k·p interpolation between the k-points): 45 s on 4 vCPUs (AMD EPYC).", "r²SCAN single point with independent-particle optics (11 atoms, 96 k-points, 1 k-point for the optics, 29 empty bands): 15 s on 4 vCPUs (AMD EPYC).", "Together these used 7.2 vCPU-minutes."]}}